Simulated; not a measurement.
{"formula": "Y2Ni4GaGe3", "space_group": "P-4m2", "property": "relaxed structure and formation energy", "method": {"name": "r²SCAN", "program": "dft", "known_error": "On alloys and other crystals with few anions or none in our tests, it missed measured formation enthalpies by 0.05 eV per atom and volumes by 1.5% on average. Its competing phases and elements may have used any of our builds. Put on one zero, their energies agreed within 0.13 meV per atom in nine of ten, but about one magnetic run in fifty ended in another state."}, "notes": ["A learned potential took the relaxation's first steps, and DFT finished it. No distortion of lower symmetry was looked for, except any that an order of spins or orbitals brings, so the crystal may be unstable against one.", "The hull is built from a list of measured and predicted phases of these elements, in the same method. Most of those were relaxed by a learned potential and then loosely by DFT, which in a few left the potential's cell as it was.", "In our tests the cohesive energies of 22 transition metals missed by 0.4 eV per atom on average, and a compound carries its elements' errors in proportion.", "The states at the Fermi level are averaged over about 0.1 eV.", "A label such as Ni1 counts that element's sites, in the structure's order.", "Our list of phases has no other structure of this formula, so none was compared."], "structure": {"cell": {"a": 4.027, "c": 9.711}, "sites": [["Y", "2g", 0, 0.5, 0.2492], ["Ni", "1a", 0, 0, 0], ["Ni", "1b", 0.5, 0.5, 0], ["Ni", "2g", 0, 0.5, 0.6313], ["Ga", "1c", 0.5, 0.5, 0.5], ["Ge", "1d", 0, 0, 0.5], ["Ge", "2g", 0, 0.5, 0.8705]], "relaxed_in": "r²SCAN", "before_relaxation": {"source": "a calculated one from the Alexandria database", "space_group": "P-4m2", "cell": {"a": 4.065, "c": 9.785}, "sites": [["Y", "2g", 0, 0.5, 0.2487], ["Ni", "1a", 0, 0, 0], ["Ni", "1b", 0.5, 0.5, 0], ["Ni", "2g", 0, 0.5, 0.6326], ["Ga", "1c", 0.5, 0.5, 0.5], ["Ge", "1d", 0, 0, 0.5], ["Ge", "2g", 0, 0.5, 0.8715]]}}, "values": {"formation_energy_eV_per_atom": -0.717, "energy_above_hull_meV_per_atom": 0, "cohesive_energy_eV_per_atom": 4.85, "band_gap_eV": 0.0, "states_at_fermi_level_per_eV_per_atom": 0.54, "unenhanced_sommerfeld_coefficient_mJ_per_K2_per_mol_of_atoms": 1.27, "density_g_per_cm3": 7.38, "volume_Å3_per_atom": 15.75, "magnetic_order": "none", "list_of_orders": [{"order": "parallel spins (0.2 μB on Ni)", "energy_meV_per_magnetic_atom": -1.5}, {"order": "no moments", "energy_meV_per_magnetic_atom": 0}], "dimensions_of_bonding": 3, "is_polar": false, "nearest_neighbours_Å": {"Ni–Ge": 2.32, "Ni–Ga": 2.38, "Y–Ni": 3.08}, "neighbours": {"Y": "8 Ni (4 at 3.08 and 4 at 3.15 Å), 6 Ge (4 at 3.08 and 2 at 3.16 Å) and 2 Ga at 3.16 Å [1 more Ge at 3.68 Å]", "Ni1 and Ni2": "4 Ge at 2.37 Å, 4 Ni at 2.85 Å and 4 Y at 3.15 Å", "Ni3": "3 Ge (1 at 2.32 and 2 at 2.38 Å), 2 Ga at 2.38 Å and 4 Y at 3.08 Å", "Ga": "4 Ni at 2.38 Å, 4 Ge at 2.85 Å and 4 Y at 3.16 Å [distorted cuboctahedron]", "Ge1": "4 Ni at 2.38 Å, 4 Ga at 2.85 Å and 4 Y at 3.16 Å [distorted cuboctahedron]", "Ge2": "5 Ni (1 at 2.32 and 4 at 2.37 Å) and 4 Y at 3.08 Å [1 more Y at 3.68 Å]"}, "shortest_distances_of_other_pairs_Å": {"Ge–Ge": 3.8}, "lowest_mixture_of_other_formulas": [{"formula": "YNi2Ge2", "space_group": "I4/mmm", "share_of_atoms": 0.75, "formation_energy_eV_per_atom": -0.717, "structure_is_from": "the Materials Project"}, {"formula": "YNi3Ga2", "space_group": "P-62m", "share_of_atoms": 0.15, "formation_energy_eV_per_atom": -0.566, "structure_is_by_analogy": true}, {"formula": "YNiGa2", "space_group": "Cmmm", "share_of_atoms": 0.1, "formation_energy_eV_per_atom": -0.708, "structure_is_by_analogy": true}], "energy_above_that_mixture_meV_per_atom": -23}, "notes_on_the_results": {"notes": ["The formation energy is relative to hcp Y (ferromagnetic in r²SCAN, unlike the real metal; the moments lower that metal by about 40 meV per Y atom), ferromagnetic fcc Ni, α-Ga and diamond Ge.", "The YNi₃Ga₂ in the mixture lies 14 meV per atom below a measured form, which is in space group P6/mmm (COD 1523637).", "The YNiGa₂ in the mixture lies 14 meV per atom below a measured form, which is in space group Cmcm (COD 1523101).", "The relaxed crystal is itself among the listed phases, one from Alexandria.", "This is the lowest state found from ten collinear starts. The list's distances and energies, per magnetic atom, are from rougher runs with fewer k-points, on the structure relaxed from parallel spins. With the two compared states relaxed and with the full k-points, the lowest of them loses its moments. The atoms that count as magnetic here are half of the Ni."]}, "run_times": {"relaxation_and_ground_state": ["The learned potential PET-OMat, first guess at the structure, which DFT may not use (10 atoms): 8 s on 4 vCPUs (Intel Xeon).", "r²SCAN single point, 12 runs: from 10 s (10 atoms, 216 k-points, light settings) to 60 s (20 atoms, 98 k-points, spin-polarised, light settings) on 4 vCPUs (AMD EPYC), summing to 5.5 min.", "r²SCAN single point, 4 runs (20 atoms, spin-polarised, light settings): from 29 s (100 k-points) to 74 s (108 k-points) on 16 vCPUs (AMD EPYC), summing to 3.4 min.", "r²SCAN relaxation, 4 runs: from 13 s (10 atoms, 256 k-points, 5 steps) to 53 s (20 atoms, 126 k-points, spin-polarised, 3 steps) on 16 vCPUs (AMD EPYC), summing to 2.0 min.", "r²SCAN single point with band energies (10 atoms, 294 k-points, bands at 148 k-points): 13 s on 16 vCPUs (AMD EPYC).", "Together these used 1.9 vCPU-hours."]}}